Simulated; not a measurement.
{"formula": "Cs2Au2SnS4", "space_group": "Fddd", "property": "Bader charges", "method": {"name": "r²SCAN+rVV10, with Bader's analysis of the density", "program": "our DFT code", "known_error": "In our tests on over 100 crystals, our DFT code's and VASP's mean charges of an element differed by 0.01 e in the median, and by about 0.3 e at most, in perchlorates, where our DFT code's match a calculation with all the electrons."}, "notes": ["A Bader charge is not an oxidation state: in a salt it's usually smaller, and in an alloy it also counts how the atoms share the space.", "Our own script averages the atoms' charges, and gives any maximum of the density on a bond between two like atoms of a non-metal or metalloid to those atoms.", "The values leave out spin–orbit coupling.", "The remaining notes are on the crystal's structure and ground state.", "The gap in r²SCAN+rVV10 is typically 20 to 30% too narrow, by our tests.", "With spin–orbit coupling a gap in r²SCAN+rVV10 is usually too narrow, so it needn't be nearer the real one than the gap without."], "values": {"mean_charges_e": {"Cs": 0.82, "Au": 0.04, "Sn": 1.52, "S": -0.81}, "mean_basin_volumes_Å3": {"Cs": 36.8, "Au": 28.2, "Sn": 17.4, "S": 29.7}}, "structure": {"origin_choice": 2, "cell": {"a": 6.146, "b": 14.191, "c": 24.404}, "sites": [["Cs", "16g", 0.125, 0.125, 0.3075], ["Au", "16g", 0.125, 0.125, 0.5605], ["Sn", "8a", 0.125, 0.125, 0.125], ["S", "32h", 0.0851, 0.2719, 0.4344]], "relaxed_in": "r²SCAN+rVV10", "starting_structure": "a measured one from the Crystallography Open Database"}, "ground_state": {"method": "r²SCAN+rVV10", "program": "our DFT code", "energy_above_hull_meV_per_atom": 0, "magnetic_order": "none"}, "run_times": {"this_property": ["Our DFT code, r²SCAN+rVV10 single point with Bader charges (18 atoms, 80 k-points): 17 s on 16 vCPUs (AMD EPYC)."]}}